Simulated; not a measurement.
{"material": "amorphous Sn₁₃Se₈₇", "family": "selector and phase-change alloys", "design": {"base": "Se", "second": "Sn", "second_percent": 13, "third": null, "third_percent": 0, "fourth": null, "fourth_percent": 0}, "nominal_atomic_percent": {"Se": 87.0, "Sn": 13.0}, "method": "One cell of this glass, which learned potentials quenched from the melt and DFT then relaxed. One cell's values scatter about the glass's. The melts were cooled under a load, which was chosen to bring six trial glasses near their measured densities. So fast a quench leaves more disorder than a real glass has, and the composition may really crystallise or unmix. VASP then calculated the cells in r²SCAN+rVV10 at one k-point, without spin. A cell counts as relaxed if no force is over 0.15 eV/Å. A learned potential proposes how the ions follow a strain or a field, and directions in which it slides are pinned. That can leave one cell's modulus a fifth too high. The moduli are Voigt's averages, an upper bound. Neighbours are counted within 0.4 Å of the sum of their covalent radii but not across four-membered rings, and their means are over the atoms. The mean bond length averages each kind of bond's median. The formation energy is from the elements' crystals and molecules, whose runs had their own cutoff and k-meshes, with no correction. The electrons' responses are plain r²SCAN's. The spectrum is of independent electrons on a finer mesh, with the empty bands raised by HSE06's shift. Tauc's line is fitted where α is 100,000 to 400,000 per cm. The index is at 1550 nm, from that spectrum alone. The index leaves out the defects' absorption, below the Tauc gap or under 0.25 eV in r²SCAN. A nearly gapless cell's index can be a fifth from the others'.", "check_against_measurements": {"summary": "Against measurements on chalcogenide films and glasses, this method's mean error, and its root-mean-square error in a change, were: density 3% low and 4% (32 cases, and 1 with no value); Young's modulus 14% low and 20% (32 cases); index 7% high and 11% (18 cases); dielectric constant κ 4% high and 24% (8 cases, and 2 with no value); Tauc gap 22% low and 29% (27 cases). Over amorphous materials of all sorts, they were 1% high and 2% for 50 bond lengths, and 1% high and 13% for 53 coordination numbers. Between like materials the Tauc gap did no better than predicting no change. There were too few cases to judge dielectric constant κ. No formation energy or thermal conductivity was compared.", "properties": {"density": {"bar": "met", "least_change_taken_as_resolved": "10%"}, "Young's modulus": {"bar": "missed, with an error in a change of 20%, against a bar of 13% and 44% for predicting no change", "least_change_taken_as_resolved": "22%"}, "refractive index": {"bar": "missed, with an error in a change of 11%, against a bar of 3.5% and 22% for predicting no change", "least_change_taken_as_resolved": "13%"}, "mean bond length": {"bar": "missed, with an error in a change of 2.7% among films, against a bar of 2% and 22% for predicting no change", "least_change_taken_as_resolved": "4%"}, "mean coordination number": {"bar": "missed, with an error in a change of 13% (15% among films), against a bar of 10% and 69% for predicting no change", "least_change_taken_as_resolved": "17%"}}, "failed": {"Tauc gap, between like materials": "an error in a change of 29%, against a bar of 9% and 24% for predicting no change"}}, "atoms_in_the_cell": {"Se": 87, "Sn": 13}, "density_g_per_cm3": 4.549, "youngs_modulus_gpa": 15.644, "mean_coordination": 2.26, "mean_bond_length_angstrom": 2.461, "formation_energy_ev_per_atom": -0.057, "bulk_modulus_gpa": 12.694, "shear_modulus_gpa": 6.042, "failures": [], "structure_from_the_learned_potential": {"cubic_cell_side_angstrom": 14.577, "positions_angstrom": {"Se": [[13.734, 13.021, 3.322], [10.981, 6.441, 10.636], [4.908, 9.528, 5.625], [0.619, 7.131, 13.868], [10.716, 6.042, 4.53], [8.512, 3.792, 14.017], [10.065, 8.193, 9.403], [2.396, 4.408, 5.994], [4.795, 10.813, 2.262], [13.067, 8.41, 6.952], [6.3, 7.031, 0.72], [4.995, 3.655, 3.685], [0.507, 6.718, 3.195], [4.826, 10.488, 13.089], [3.722, 3.362, 1.721], [3.669, 7.801, 11.156], [10.761, 14.05, 6.223], [7.817, 0.152, 1.313], [4.39, 13.797, 4.895], [3.947, 6.771, 1.053], [8.89, 5.864, 7.697], [1.391, 10.024, 5.073], [11.436, 8.508, 14.367], [3.063, 3.942, 12.7], [6.174, 14.159, 12.388], [14.519, 13.782, 12.647], [8.857, 10.185, 1.905], [13.71, 6.278, 7.746], [12.042, 6.416, 0.594], [12.408, 9.587, 3.393], [10.978, 2.682, 7.989], [10.2, 0.417, 4.136], [7.292, 1.191, 6.604], [14.516, 1.084, 5.781], [13.724, 2.694, 13.853], [8.181, 12.374, 8.698], [7.226, 5.972, 11.513], [8.919, 6.473, 3.04], [8.035, 4.274, 6.302], [3.791, 1.059, 1.314], [0.241, 3.944, 0.855], [7.361, 3.022, 10.012], [7.458, 10.319, 7.825], [5.502, 11.86, 0.27], [10.902, 12.662, 11.216], [6.184, 3.642, 13.779], [9.53, 10.72, 5.453], [11.086, 3.084, 2.194], [6.405, 13.629, 6.092], [13.001, 4.717, 6.15], [11.391, 10.606, 12.242], [3.561, 3.86, 10.411], [11.548, 11.969, 5.533], [5.992, 9.457, 9.478], [1.456, 13.619, 2.899], [14.066, 6.752, 11.863], [12.749, 1.725, 9.126], [1.806, 12.445, 0.936], [5.263, 6.304, 7.563], [12.819, 12.748, 1.216], [8.911, 7.918, 14.21], [2.597, 11.094, 12.583], [8.146, 9.701, 12.947], [0.434, 13.781, 10.335], [13.758, 10.426, 12.209], [9.049, 13.587, 14.258], [0.444, 9.691, 7.203], [10.528, 12.192, 8.965], [7.509, 0.955, 9.024], [1.474, 10.204, 1.447], [14.478, 3.299, 9.401], [11.045, 3.575, 11.96], [0.101, 2.57, 2.841], [5.689, 4.108, 6.912], [0.925, 1.042, 13.605], [7.009, 2.559, 3.222], [3.522, 11.707, 8.485], [14.373, 8.777, 10.69], [0.331, 13.516, 6.66], [3.348, 1.224, 8.264], [8.423, 11.708, 3.658], [4.287, 0.332, 11.205], [11.291, 1.254, 11.861], [6.516, 8.058, 4.779], [2.963, 8.345, 4.842], [10.943, 2.675, 4.473], [10.958, 0.373, 14.039]], "Sn": [[9.721, 4.249, 9.705], [13.415, 10.179, 1.059], [3.008, 6.49, 13.243], [7.889, 8.339, 10.773], [5.935, 1.148, 14.434], [8.722, 4.108, 1.977], [0.377, 4.541, 4.463], [12.527, 7.116, 3.05], [1.351, 2.541, 7.399], [2.812, 12.844, 10.699], [2.897, 13.646, 6.963], [5.081, 5.92, 10.102], [6.627, 9.03, 2.366]]}}, "structure_relaxed_by_dft": {"cubic_cell_side_angstrom": 14.536, "positions_angstrom": {"Se": [[13.344, 12.997, 2.905], [11.099, 6.353, 10.528], [4.906, 9.611, 5.79], [0.666, 7.007, 13.85], [10.691, 6.093, 4.638], [8.553, 3.854, 14.126], [10.171, 8.214, 9.414], [2.333, 4.422, 5.997], [4.627, 10.733, 2.203], [13.034, 8.585, 6.942], [6.313, 6.934, 0.932], [4.922, 3.533, 3.731], [0.472, 6.706, 3.128], [4.801, 10.491, 13.038], [3.763, 3.302, 1.689], [3.825, 7.71, 11.201], [10.74, 13.972, 6.233], [7.89, 0.165, 1.344], [4.315, 13.745, 4.826], [3.96, 6.808, 1.131], [8.832, 5.93, 7.571], [1.418, 10.204, 5.063], [11.705, 8.04, 13.912], [3.106, 3.885, 12.716], [6.268, 14.134, 12.376], [14.377, 13.749, 12.552], [8.722, 10.389, 1.886], [13.695, 6.469, 7.731], [11.811, 6.009, 0.57], [12.07, 9.394, 3.13], [10.842, 2.624, 7.877], [10.103, 0.445, 4.199], [7.268, 1.103, 6.613], [14.363, 1.079, 5.745], [13.611, 2.835, 13.823], [8.175, 12.384, 8.78], [7.386, 5.917, 11.571], [8.814, 6.511, 3.207], [8.069, 4.151, 6.314], [3.779, 0.992, 1.221], [0.462, 3.851, 0.828], [7.305, 3.089, 9.96], [7.552, 10.289, 7.89], [5.404, 11.877, 0.287], [10.989, 12.684, 11.265], [6.237, 3.647, 13.773], [9.446, 10.682, 5.416], [11.058, 3.16, 2.267], [6.31, 13.543, 6.093], [12.93, 4.888, 6.151], [11.456, 10.612, 12.258], [3.543, 3.874, 10.408], [11.497, 11.872, 5.516], [6.093, 9.439, 9.562], [1.209, 13.406, 2.707], [14.121, 6.586, 11.818], [12.637, 1.719, 9.063], [1.63, 12.211, 0.776], [5.253, 6.218, 7.587], [12.608, 12.537, 0.769], [9.268, 8.055, 14.276], [2.608, 11.061, 12.394], [8.295, 9.691, 12.959], [0.443, 13.788, 10.258], [13.821, 10.297, 12.208], [9.086, 13.64, 14.148], [0.443, 9.884, 7.196], [10.515, 12.277, 9.013], [7.436, 0.978, 9.028], [1.358, 9.938, 1.311], [14.359, 3.302, 9.353], [10.871, 3.614, 11.874], [0.172, 2.537, 2.826], [5.682, 4.049, 6.903], [0.739, 1.03, 13.623], [6.999, 2.514, 3.343], [3.502, 11.699, 8.45], [14.407, 8.628, 10.674], [0.218, 13.449, 6.593], [3.253, 1.18, 8.211], [8.288, 11.812, 3.722], [4.345, 0.394, 11.229], [11.452, 1.334, 11.886], [6.505, 8.18, 4.875], [2.978, 8.507, 4.843], [10.963, 2.664, 4.564], [10.934, 0.596, 14.086]], "Sn": [[9.654, 4.306, 9.557], [13.291, 10.021, 0.98], [3.097, 6.422, 13.257], [8.009, 8.277, 10.789], [5.994, 1.147, 14.436], [8.654, 4.14, 2.138], [0.333, 4.529, 4.44], [12.44, 6.918, 2.946], [1.267, 2.513, 7.352], [2.844, 12.927, 10.627], [2.793, 13.576, 6.866], [5.227, 5.802, 10.132], [6.578, 9.073, 2.427]]}}, "run_times": ["melt and quench on a learned NEP in LAMMPS, and an anneal on PET-MAD-S 1.6, 6 runs (100 atoms): 993 to 1,337 s each on 4 vCPUs (AMD EPYC, Intel Xeon).", "r²SCAN+rVV10 relaxation in VASP, 6 runs (100 atoms): 305 to 1,516 s each on 16 vCPUs (AMD EPYC, Intel Xeon).", "r²SCAN response to a field in VASP, with no result: 118 s on 16 vCPUs (AMD EPYC).", "r²SCAN+rVV10 elastic constants in VASP, 6 runs (100 atoms): 711 to 1,106 s each on 16 vCPUs (AMD EPYC, Intel Xeon).", "HSE06 levels in VASP, 4 runs (100 atoms): 170 to 297 s each on 16 vCPUs (AMD EPYC, Intel Xeon).", "r²SCAN optical spectrum in VASP, 4 runs (100 atoms): 382 to 785 s each on 16 vCPUs (AMD EPYC).", "r²SCAN response to a field in VASP, 3 runs (100 atoms): 1,708 to 2,607 s each on 16 vCPUs (AMD EPYC).", "r²SCAN+rVV10 force constants in VASP, 3 runs (100 atoms): 370 to 647 s each on 16 vCPUs (AMD EPYC)."]}